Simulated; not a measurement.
{"title": "Diffusion of Ir through TiSi₂, by Si vacancies", "series": ["Guests in TiSi₂, on the Si site", "Ir in silicides, on a non-metal's site"], "method": "Plane-wave PAW DFT in our DFT code, in a neutral periodic cell of the ideal crystal, of fixed size, at 0 K, with no zero-point energy or spin–orbit coupling. The learned potential PET-OMat-S 1.0 proposed starting structures, and gives none of the values. r²SCAN relaxed them with quicker settings: a 2×2×2 k-mesh, a smearing of 0.2 eV, coarser grids, larger cores for a host's late metals, and plane waves that fade out around 390 eV. r²SCAN's energies are single points at those structures, on a 6×6×5 mesh (interpolated from a coarser one) with that cutoff at 570 eV and a search for lower electronic and magnetic states, and are extrapolated from a smearing of 0.1 eV to none. PBEsol, RPBE and optB86b-vdW gave single points on the coarse mesh, with spin only where r²SCAN has moments and with those structures stretched to each one's own lattice, and take r²SCAN's correction for the mesh.", "search": "The potential found 32 forms and tried 87 paths between them. r²SCAN then made 19 relaxations, screened the saddles that could matter by single points, and made 10 climbing-image elastic bands, from bent starts. No saddle's vibrations were calculated. The search allows one vacancy, within 5.5 Å of the guest, and at most one host atom on a wrong site, so it leaves out clusters of vacancies. This is diffusion through the perfect lattice, while in a real film grain boundaries are often much faster.", "definitions": "The migration barrier is the highest saddle of the lowest path found on which the guest can travel without end, over the defect's lowest form. The pair has to travel as a whole, so the vacancy must also get round the guest, or leave it and come back. A binding energy is positive where the two attract. The activation energies are the highest saddle over the lone guest on its site, with and without the cost of making the vacancy, and hold at low temperature while few guests are paired. But where a vacancy costs less than the binding energy, most guests on these sites are paired in equilibrium, so the one with equilibrium vacancies counts from the pair, and equals the migration barrier. Clusters aren't allowed for. A guest that prefers another sort of site has to pay that difference too. A removed host atom goes to a reservoir at either of two limits. Each is where the host meets that pure element (hexagonal close-packed Ti; diamond-cubic Si) or, if that comes first, where the other element's vacancies cost nothing. Each method has its own limits, which are named as in r²SCAN. These are outer bounds, which ignore antisites, the host's other compounds and any that the guest would form. A relaxation volume is by how much the defect would swell the crystal at a fixed shape (which the bulk modulus also assumes), and directions are on the conventional cell's three axes.", "known_errors": "Against measurements, the main method's activation energies with equilibrium vacancies, taken at a pure element's chemical potential or midway between the two and not at these records' narrower limits, were 51% off on average (2.25 eV, and at worst 101% too high, for Mo in MoSi₂) for 10 cases in TiC, ZrC, NbC, NiAl, MoSi₂, TiSi₂, CoSi₂ and TiN, and 9 were too high. That misses our mark for the values. The other functionals erred alike. The cell's size and the search's limits explain a part. The rest, which wasn't tested, is probably that real samples are off stoichiometry, and diffuse by clusters of defects or along boundaries. So diffusion in a real film may be many decades faster. The barrier wasn't checked apart from the other terms. In tests, a final mesh 1.6 times as dense moved 9 barriers by 0.01 eV on average (0.4% of their size, and 0.03 eV at most), and 21 vacancies' formation energies by 0.03 eV on average (1.4% of their size, and 0.13 eV at most). Cells of twice the size moved 14 barriers by 0.09 eV on average (3.0% of their size, and 0.39 eV at most), and 12 vacancies' formation energies by 0.07 eV on average (2.3% of their size, and 0.29 eV at most). VASP in our DFT code's place moved 7 barriers by 0.01 eV on average (0.3% of their size, and 0.02 eV at most), and 4 vacancies' formation energies by 0.01 eV on average (0.3% of their size, and 0.02 eV at most). The search can miss a lower path or form. Of 53 routes that a test searched again, twice as hard and with other potentials, 4 ended with a saddle or a resting form over 0.1 eV lower, and 2 with one that much higher, by up to 23% of the barrier. Binding energies are less sure in proportion. The denser mesh moved 7 of them by 0.03 eV on average (9% of their size, and 0.06 eV at most), and the larger cells moved 10 by 0.04 eV (10%, and 0.14 eV at most).", "doubts": ["Some of these results are doubtful; see the notes after them."], "host": {"name": "TiSi₂", "structure": "the C54 phase", "space_group": "Fddd (70)", "r²SCAN lattice constants, Å": [4.779, 8.227, 8.523], "r²SCAN bulk modulus, GPa": 151, "supercell": "96 sites, at least 11.85 Å from their images", "formation energy, eV per atom": {"r²SCAN": -0.53, "PBEsol": -0.67, "RPBE": -0.52, "optB86b-vdW": -0.55}, "r²SCAN mean Bader charges, e": {"Ti": 1.25, "Si": -0.62}, "r²SCAN chemical potentials, in eV from the pure elements'": {"Ti-rich": {"Ti": 0.0, "Si": -0.79}, "Si-rich": {"Ti": -1.59, "Si": 0.0}}}, "values": {"migration barrier, eV": {"r²SCAN": 1.36, "PBEsol": 1.45, "RPBE": 1.26, "optB86b-vdW": 1.28}, "vacancy's formation energy, eV": {"against pure Si": {"r²SCAN": 2.46, "PBEsol": 2.91, "RPBE": 2.34, "optB86b-vdW": 2.54}, "Ti-rich": {"r²SCAN": 1.67, "PBEsol": 1.91, "RPBE": 1.56, "optB86b-vdW": 1.72}, "Si-rich": {"r²SCAN": 2.46, "PBEsol": 2.91, "RPBE": 2.34, "optB86b-vdW": 2.54}}, "activation energy with equilibrium vacancies, eV": {"Ti-rich": {"r²SCAN": 1.7, "PBEsol": 2.07, "RPBE": 1.68, "optB86b-vdW": 1.83}, "Si-rich": {"r²SCAN": 2.5, "PBEsol": 3.07, "RPBE": 2.45, "optB86b-vdW": 2.65}}, "binding energy of the lowest pair, eV": {"r²SCAN": 1.32, "PBEsol": 1.29, "RPBE": 1.14, "optB86b-vdW": 1.17}, "activation energy at a fixed concentration of vacancies, eV": {"r²SCAN": 0.03, "PBEsol": 0.16, "RPBE": 0.12, "optB86b-vdW": 0.11}, "r²SCAN binding energy of a pair 5.48 Å apart, partly with the quicker settings, eV": 0.03, "the path's highest hop that moves the guest": {"in which": "an atom of Si moves 2.59 Å and the guest moves 1.12 Å", "its top over the lowest pair, eV": {"r²SCAN": 1.36, "PBEsol": 1.49, "RPBE": 1.26, "optB86b-vdW": 1.32}}, "directions": "That barrier is for travel in all three dimensions.", "agreement": "r²SCAN, PBEsol, RPBE and optB86b-vdW put the migration barrier from 1.26 to 1.45 eV, a spread of 14% of r²SCAN's value."}, "rates": {"about": "Each is log₁₀ of a rate in s⁻¹, as ν exp(−E/kT) with that functional's energy. ν is 3.3 THz, the frequency in a sine-shaped well of the limiting hop's r²SCAN height, length and mass. That leaves out the entropy and the number of equivalent hops, which can add two or more decades, and an error of 0.1 eV is 0.75 decades at 400 °C.", "one pair's passages over the highest saddle": {"100 °C": {"r²SCAN": -5.8, "PBEsol": -7.0, "RPBE": -4.5, "optB86b-vdW": -4.8}, "400 °C": {"r²SCAN": 2.4, "PBEsol": 1.7, "RPBE": 3.1, "optB86b-vdW": 2.9}, "800 °C": {"r²SCAN": 6.2, "PBEsol": 5.7, "RPBE": 6.6, "optB86b-vdW": 6.5}}}, "the lowest form, in r²SCAN": {"form": "The guest is on a site of Ti, 0.29 Å from its centre. Empty or shared sites: Si (2.8 Å from the guest), Si (3.0 Å from the guest). An atom of Ti (2.6 Å from the guest) lies off the sites, 2.58 Å from an atom of Ti.", "guest's nearest atoms' distances, Å": {"Si": [2.43, 2.49, 2.5, 2.6, 2.65, 2.7, 2.88, 3.01], "Ti": [2.63, 2.99]}, "guest's Bader charge, e": -1.65, "guest's Bader volume, Å³": 22.0, "guest's moment, μB": 0.0, "relaxation volume, Å³": -2.3, "atoms around the guest (x y z from it, Å)": "Si -1.03 0.89 -2.01; Si 1.46 -0.62 -1.92; Si -0.96 -0.63 2.23; Si -2.25 -1.29 0.11; Ti 2.22 1.19 0.77; Si -2.22 1.42 0.17; Si 0.19 -2.69 0.13; Si 0.23 2.87 0.16; Ti -0.99 -1.98 -2.01; Si 2.69 -1.34 0.16; Ti 1.40 2.16 -1.98; Ti -0.98 2.16 2.29; Ti 1.41 -1.95 2.26"}, "the highest saddle, in r²SCAN": {"on a hop in which": "an atom of Si moves 2.59 Å and the guest moves 1.12 Å", "guest's nearest atoms' distances, Å": {"Si": [2.35, 2.46, 2.49, 2.58], "Ti": [2.55, 2.63, 2.87, 2.89]}, "guest's Bader charge, e": -1.71, "guest's Bader volume, Å³": 23.0, "guest's moment, μB": 0.0, "relaxation volume, Å³": 4.2, "atoms around the guest (x y z from it, Å)": "Si 0.94 1.91 1.00; Si 1.24 -0.37 -2.09; Si -1.20 -0.34 2.15; Ti -2.51 0.41 0.04; Si -1.15 1.09 -2.04; Ti 2.60 0.34 0.00; Ti -1.17 -1.63 -2.06; Ti 1.19 -1.57 2.11; Si -2.36 -2.32 0.07; Ti 1.18 2.37 -2.00; Si 2.41 -2.34 0.03; Ti -1.22 2.44 2.19"}, "path": {"about": "Energies here are r²SCAN's with the quicker settings, over form A, which is the lowest with the final ones. These hops can be repeated without end, and each round advances the guest by 2.44 Å along [1 0 -1] on average.", "forms": {"A": {"energy, eV": 0.0, "form": "The guest is on a site of Ti, 0.29 Å from its centre. Empty or shared sites: Si (2.8 Å from the guest), Si (3.0 Å from the guest). An atom of Ti (2.6 Å from the guest) lies off the sites, 2.58 Å from an atom of Ti."}, "B": {"energy, eV": 0.41, "form": "The guest lies off the sites, 1.33 Å from the nearest. Empty sites: Si (1.3 Å from the guest), Si (1.3 Å from the guest)."}, "C": {"energy, eV": 0.85, "form": "The guest is on a site of Si, 0.27 Å from its centre. Empty site: Si (2.9 Å from the guest)."}, "D": {"energy, eV": 0.85, "form": "The guest is on a site of Si, 0.36 Å from its centre. Empty site: Si (2.2 Å from the guest)."}, "E": {"energy, eV": 0.79, "form": "The guest lies off the sites, 1.25 Å from the nearest. Empty sites: Si (1.3 Å from the guest), Si (1.3 Å from the guest)."}}, "hops": [{"from": "B", "to": "C", "in which": "an atom of Si moves 2.59 Å and the guest moves 1.12 Å", "top, eV": 1.4}, {"from": "C", "to": "D", "in which": "an atom of Si moves 2.72 Å", "top, eV": 1.32}, {"from": "D", "to": "E", "in which": "the guest moves 0.93 Å", "top, eV": 0.89}, {"from": "E", "to": "D", "in which": "the guest moves 0.93 Å", "top, eV": 0.89}, {"from": "D", "to": "C", "in which": "an atom of Si moves 2.72 Å", "top, eV": 1.32}, {"from": "C", "to": "B", "in which": "an atom of Si moves 2.59 Å and the guest moves 1.12 Å", "top, eV": 1.4}]}, "notes_on_the_results": {"doubts": ["The host's atoms are arranged otherwise in the lowest pair than round the lone vacancy. The other methods take r²SCAN's choice for each, which may itself make their binding energies differ."]}, "run_times": ["r²SCAN relaxation of the perfect supercell, in our DFT code (96 atoms): 31 s on 16 vCPUs (AMD EPYC).", "r²SCAN single points at the full cutoff, on the fine mesh with a search for lower electronic states, and on the coarse mesh, in our DFT code, 9 runs (95 to 96 atoms): 686 to 3,884 s each on 16 vCPUs (AMD EPYC, Intel Xeon).", "single points in PBEsol, RPBE, optB86b-vdW, in our DFT code, 4 runs (95 to 96 atoms): 153 to 6,686 s each on 8 vCPUs (AMD EPYC, Intel Xeon).", "relaxations of a reference crystal or molecule in each functional, in our DFT code, 8 runs (1 to 8 atoms): 8 to 185 s each on 8 vCPUs (AMD EPYC, Intel Xeon).", "a search for forms and paths with the learned potential PET-OMat-S 1.0, which only proposes structures (95 atoms): 588 s on 8 vCPUs (AMD EPYC).", "a stretch of the search for the lowest path, which is many r²SCAN relaxations and elastic bands, in our DFT code (95 atoms): 2,543 s on 16 vCPUs (AMD EPYC).", "a search for single sites' forms with the learned potential PET-OMat-S 1.0, which only proposes structures, 2 runs (95 to 96 atoms): 62 to 204 s each on 4 vCPUs (AMD EPYC, Intel Xeon).", "r²SCAN relaxations of one site, in our DFT code, 2 runs (95 to 96 atoms): 100 to 213 s each on 8 vCPUs (AMD EPYC)."]}